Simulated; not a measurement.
{"formula": "Au", "space_group": "P6_3/mmc", "property": "Bader charges", "method": {"name": "r²SCAN, with Bader's analysis of the density", "program": "our DFT code", "known_error": "In our tests on over 100 crystals, our DFT code's and VASP's mean charges of an element differed by 0.01 e in the median, and by about 0.3 e at most, in perchlorates, where our DFT code's match a calculation with all the electrons."}, "notes": ["A Bader charge is not an oxidation state: in a salt it's usually smaller, and in an alloy it also counts how the atoms share the space.", "Our own script averages the atoms' charges, and gives any maximum of the density on a bond between two like atoms of a non-metal or metalloid to those atoms.", "Electrons between the atoms, as in an electride, count as an atom's unless the density has a maximum there.", "The values leave out spin–orbit coupling."], "values": {"mean_charges_e": {"Au": 0.0}, "mean_basin_volumes_Å3": {"Au": 17.6}}, "structure": {"cell": {"a": 2.894, "c": 9.681}, "sites": [["Au", "2a", 0, 0, 0], ["Au", "2c", "1/3", "2/3", 0.25]], "relaxed_in": "r²SCAN", "starting_structure": "a calculated one from the Open Quantum Materials Database"}, "ground_state": {"method": "r²SCAN", "program": "our DFT code", "energy_above_hull_meV_per_atom": 0, "magnetic_order": "none"}, "run_times": {"this_property": ["Our DFT code, r²SCAN single point with Bader charges (4 atoms, 3,703 k-points): 13 s on 4 vCPUs (AMD EPYC)."]}}